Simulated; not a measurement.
{"formula": "MgAg2Zn10", "space_group": "Fmmm", "property": "plasma frequency and Fermi velocity", "method": {"name": "r²SCAN", "program": "The DFT code and BoltzTraP2 26.3.1", "known_error": "In our tests on 28 metals, its plasma frequencies missed the measured ones by 13% in the median and were mostly too high, most of all in the magnets Fe and FeSn, at 1.7 and 2.6 times the measured."}, "notes": ["BoltzTraP2 interpolated the bands from 3541 irreducible k-points. The sums over the Fermi surface are at 300 K, without spin–orbit coupling. The plasma frequency is Drude's, unscreened. All electrons are taken to have one mean free path λ, which isn't calculated. Correlations that make electrons heavier are left out."], "values": {"plasma_frequency_eV": 6.25, "rms_fermi_velocity_1e5_m_per_s": 9.54, "resistivity_times_mean_free_path_1e-16_ohm_m2": 13.2, "lowest_plasma_frequency_eV": 5.6, "highest_plasma_frequency_eV": 7.05, "resistivity_times_mean_free_path_along_best_axis_1e-16_ohm_m2": 11.2, "resistivity_times_mean_free_path_along_worst_axis_1e-16_ohm_m2": 15.5}, "structure": {"cell": {"a": 5.38, "b": 12.212, "c": 12.49}, "sites": [["Mg", "4a", 0, 0, 0], ["Ag", "8e", 0.25, 0.25, 0], ["Zn", "8d", 0.25, 0, 0.25], ["Zn", "16m", 0, 0.1072, 0.3864], ["Zn", "16m", 0, 0.1749, 0.1779]], "relaxed_in": "r²SCAN", "starting_structure": "a calculated one from the Alexandria database"}, "ground_state": {"method": "r²SCAN", "program": "dft", "energy_above_hull_meV_per_atom": 71, "magnetic_order": "none"}, "notes_on_the_results": {"notes": ["The plasma frequency is 7.05 eV along a, 6.02 along c and 5.60 along b, with a root mean square of 6.25. On their own k-mesh, these sums have 0.26 states per eV and atom at the Fermi level.", "The resistivity times λ is 11.2 × 10⁻¹⁶ Ω m² along a, 13.5 along c and 15.5 along b, with a harmonic mean of 13.2."]}, "run_times": {"this_property": ["r²SCAN single point with band energies, 11 runs (13 atoms, 256 k-points): from 11 s (bands at 71 k-points) to 42 s (bands at 320 k-points) on 16 vCPUs, summing to 4.7 min.", "BoltzTraP2, band interpolation and Boltzmann transport, 4 runs (13 atoms, 7 bands): from 13 s (71 irreducible k-points) to 21 s (1,323 irreducible k-points) on 4 vCPUs (Intel Xeon), summing to 65 s.", "BoltzTraP2, band interpolation and Boltzmann transport (13 atoms, 7 bands, 3,541 irreducible k-points): 52 s on 32 vCPUs (AMD EPYC).", "Together these used 1.8 vCPU-hours."]}}